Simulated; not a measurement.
{"material": "amorphous SiO₂/largely crystalline HfO₂ with an oxide layer of 50% Ga and 50% Ti", "family": "dipole layers between amorphous silica and largely crystalline hafnia", "design": {"dopant": "Ga", "codopant": "Ti", "share": 50}, "added_cations_1e14_per_cm2": {"Ga": 3.63, "Ti": 3.63}, "method": "Learned potentials made this structure. NEP89 quenched the two films, and PET-MAD relaxed them, and then, with every mass set to 25 u, melted the middle of the stack at 5000 K, held it at 3200 K for 4.5 ps, cooled it to 1400 K in 9 ps and then to 100 K, and relaxed it. r²SCAN at 500 eV (PAW, Γ point, dipole correction) then relaxed it for up to 12 steps, towards 0.12 eV/Å. Atoms tagged 0 stayed where the potentials put them, and those tagged 2 moved as one body. The undoped stacks' and crystalline oxides' values were calculated beforehand in the DFT code, with the same PAW files. A threshold shift is the vacuum step of a blank, which is the same stack with a layer of HfO₂, less this stack's.", "check_against_measurements": "This method missed its check: for six elements, differences between mean shifts were 0.32 V off, where 0.25 was allowed and predicting no change gives 0.44. That supports a large change's direction, and not its size. The other quantities are unchecked. No measured shift was compared for Ga. Measured with Ti alone, in other stacks: about +0.25 V for 1 nm of its oxide (Maeng et al., Applied Physics Letters 96, 082905, 2010).", "limits": "There is no silicon channel, gate metal or fixed charge, and the layer was put at the interface by hand. The potentials have no explicit long-range electrostatics. PET-MAD's energies favour large dipoles more than r²SCAN's do, so it probably exaggerates differences between layers. The slab's free faces can set its gap. The melt's height is fixed by an assumed volume for each oxide, which the added thickness mostly repeats.", "note": "This is one small glass. Its step scatters from glass to glass by 0.6 to 1.2 V, depending on the layer, so only the mean of many is a prediction. A state's shares are as the DFT code divides it among the atoms, and another division would give other shares.", "zero_of_the_shifts": "The blank only adds HfO₂ to HfO₂, which should shift nothing, yet its vacuum step lies 0.26 ± 0.05 V from that of the stack with no layer, for an unknown cause. So the zero of these shifts is unsure by about that much, and those from the blank were mostly more negative than the measured ones.", "threshold_shift_of_all_cells_V": {"mean": 0.102, "standard_error": 0.063, "cells": 127, "mean_from_the_stack_with_no_layer": 0.364}, "r2SCAN": {"vacuum_step_hafnia_less_silica_eV": -1.888, "slab_gap_eV": 3.242, "highest_filled_state_shares": {"O": 0.95, "Si": 0.03, "Hf": 0.0, "Ti": 0.0, "Ga": 0.01}, "lowest_empty_state_shares": {"O": 0.21, "Si": 0.0, "Hf": 0.06, "Ti": 0.72, "Ga": 0.0}, "threshold_shift_V": -0.115, "largest_force_left_eV_per_angstrom": 0.06, "dopants": {"Ga": {"effective_coordination_number": 3.86, "oxygen_bond_angstrom": 1.847, "share_of_its_oxygens_on_Si": 0.62, "share_of_its_oxygens_on_Hf": 0.38}, "Ti": {"effective_coordination_number": 4.87, "oxygen_bond_angstrom": 1.912, "share_of_its_oxygens_on_Si": 0.23, "share_of_its_oxygens_on_Hf": 0.77}}, "Si_O_Si_bridges": 40, "oxygens_on_one_Si": 16, "O_O_bonds": 0}, "structure_from_the_learned_potentials": {"cell_angstrom": [10.5, 10.5, 30.0], "elements": "O O Si O Si Si Si O O O O Si O O O O O O O Si O Si O Si O Si Si O O Si O Si O O O O O Si O O Si O Si Si O O Si O O O O Si Si O O O Si O Si O O O O O O O O Si O Si Si O Hf O O Hf O Hf O O Hf O Hf O O O O O Hf Hf O O Hf O O O O Hf O O Hf O O O O O O O Hf Hf O O O O Hf O Hf O Hf Hf O O Hf Hf Hf O O Hf O O Hf O Hf O O O O Hf O Hf O O O O O O O Ti O O O O O O Ti Ga Ti O O O Ga O Ti Ga Ga O", "tags": "0111000110110110100101010110110110111100010001011111101100011000100111012211111112222121122112112121121111221221212222211222112122222111221121211111111111111111111111", "positions_angstrom": [[1.367, 3.552, 9.524], [0.317, 4.908, 11.488], [6.736, 5.104, 10.107], [2.701, 6.461, 15.479], [2.68, 0.043, 7.729], [1.785, 3.06, 8.027], [7.221, 2.867, 6.412], [3.936, 8.154, 11.177], [8.874, 8.741, 11.24], [1.906, 1.447, 7.96], [6.366, 8.743, 11.706], [5.366, 7.494, 11.749], [5.672, 4.278, 9.116], [8.066, 2.582, 16.39], [5.871, 6.271, 10.821], [3.459, 10.0, 9.075], [0.104, 2.205, 11.485], [0.466, 3.497, 7.102], [2.461, 7.602, 9.054], [8.756, 3.747, 15.474], [6.526, 1.433, 6.011], [2.851, 8.086, 15.99], [8.234, 2.994, 7.765], [7.536, 9.592, 11.046], [9.153, 5.465, 7.035], [5.576, 7.187, 16.905], [7.8, 0.66, 13.405], [6.089, 9.77, 7.245], [7.608, 0.518, 11.802], [5.385, 2.58, 14.216], [8.081, 5.749, 9.353], [10.464, 8.893, 11.325], [10.325, 3.3, 15.734], [5.876, 3.805, 6.625], [1.66, 8.667, 16.931], [0.431, 7.506, 11.998], [0.582, 6.141, 16.871], [1.025, 3.498, 11.106], [10.291, 7.312, 8.348], [7.688, 7.738, 7.823], [4.943, 3.433, 7.936], [7.741, 9.754, 14.174], [8.811, 6.591, 8.156], [9.366, 3.856, 6.882], [3.839, 0.305, 6.581], [2.475, 6.052, 12.558], [5.399, 0.698, 6.977], [2.324, 3.354, 12.099], [8.398, 5.205, 16.06], [5.846, 4.031, 13.681], [0.418, 5.613, 14.058], [0.876, 6.038, 12.521], [7.279, 4.541, 13.008], [5.242, 8.067, 9.035], [7.259, 4.217, 11.399], [8.389, 3.703, 13.88], [3.756, 8.474, 9.606], [8.5, 3.417, 5.493], [6.584, 8.789, 8.412], [4.054, 2.034, 13.502], [5.057, 7.067, 13.254], [1.533, 9.385, 7.432], [3.312, 3.668, 7.726], [7.314, 9.8, 9.461], [6.61, 1.563, 14.024], [0.505, 9.265, 9.825], [5.182, 1.82, 8.168], [0.151, 1.156, 12.735], [9.305, 1.24, 13.634], [2.558, 2.654, 13.542], [1.046, 8.33, 8.611], [0.378, 10.145, 12.244], [8.47, 9.616, 22.973], [4.972, 0.551, 24.5], [6.11, 7.288, 18.474], [1.702, 0.163, 18.846], [1.47, 9.337, 20.835], [4.956, 5.47, 19.027], [8.203, 6.763, 20.52], [4.975, 6.849, 20.62], [10.197, 2.662, 20.279], [10.218, 5.484, 22.691], [1.466, 4.364, 22.977], [3.22, 0.228, 22.688], [3.219, 5.475, 22.682], [8.381, 1.6, 20.302], [10.22, 0.233, 22.68], [6.913, 4.529, 19.021], [1.255, 5.459, 18.905], [6.72, 6.951, 24.073], [1.468, 0.55, 24.501], [1.843, 4.163, 17.33], [3.127, 2.739, 16.965], [1.466, 2.992, 24.451], [3.876, 3.746, 18.626], [10.008, 6.72, 18.872], [4.965, 2.993, 24.455], [10.226, 7.996, 17.129], [3.218, 2.949, 22.495], [9.362, 0.032, 16.605], [6.706, 2.821, 20.33], [8.467, 5.803, 24.507], [3.36, 9.476, 19.052], [1.593, 4.08, 20.574], [1.378, 6.807, 20.565], [1.656, 1.291, 16.978], [10.219, 8.206, 22.494], [6.719, 8.205, 22.49], [6.62, 8.14, 20.31], [10.22, 6.954, 24.079], [4.97, 5.802, 24.496], [3.11, 6.407, 18.876], [10.22, 2.957, 22.493], [8.502, 4.081, 20.893], [3.22, 6.948, 24.07], [3.22, 8.201, 22.486], [10.221, 1.7, 24.075], [6.721, 0.232, 22.683], [6.72, 1.698, 24.078], [3.306, 2.765, 20.342], [8.571, 9.339, 20.709], [8.471, 0.55, 24.501], [1.469, 9.615, 22.972], [3.22, 1.698, 24.079], [10.277, 8.066, 20.452], [4.97, 4.101, 20.824], [8.469, 8.245, 24.446], [3.179, 7.904, 20.387], [4.969, 8.243, 24.444], [8.472, 2.992, 24.448], [4.969, 4.36, 22.976], [6.72, 5.48, 22.685], [8.47, 4.367, 22.978], [2.869, 8.728, 14.509], [8.353, 8.639, 17.804], [4.302, 8.184, 16.715], [1.472, 8.244, 24.445], [4.971, 9.614, 22.972], [3.498, 1.366, 18.633], [8.622, 10.422, 18.834], [1.472, 5.802, 24.502], [1.532, 1.547, 20.316], [6.714, 2.953, 22.498], [10.499, 9.373, 18.839], [4.972, 1.509, 20.77], [2.553, 3.532, 14.948], [1.399, 1.535, 13.708], [4.941, 0.205, 19.46], [4.93, 9.359, 20.894], [6.593, 9.915, 19.213], [9.288, 7.922, 15.4], [10.022, 4.196, 18.965], [6.176, 1.827, 18.62], [5.031, 2.53, 15.873], [7.823, 9.392, 15.966], [6.495, 1.823, 16.829], [8.521, 5.316, 19.457], [10.143, 1.438, 18.576], [7.616, 6.093, 13.285], [6.72, 7.654, 15.842], [8.056, 6.619, 14.947], [6.607, 0.023, 16.587], [1.347, 5.113, 15.587], [3.318, 7.199, 13.62], [10.304, 1.652, 16.644], [5.142, 5.64, 16.97]]}, "structure_after_r2SCAN": {"cell_angstrom": [10.5, 10.5, 30.0], "elements": "O O Si O Si Si Si O O O O Si O O O O O O O Si O Si O Si O Si Si O O Si O Si O O O O O Si O O Si O Si Si O O Si O O O O Si Si O O O Si O Si O O O O O O O O Si O Si Si O Hf O O Hf O Hf O O Hf O Hf O O O O O Hf Hf O O Hf O O O O Hf O O Hf O O O O O O O Hf Hf O O O O Hf O Hf O Hf Hf O O Hf Hf Hf O O Hf O O Hf O Hf O O O O Hf O Hf O O O O O O O Ti O O O O O O Ti Ga Ti O O O Ga O Ti Ga Ga O", "tags": "0111000110110110100101010110110110111100010001011111101100011000100111012211111112222121122112112121121111221221212222211222112122222111221121211111111111111111111111", "positions_angstrom": [[1.367, 3.552, 9.524], [0.253, 4.929, 11.441], [6.736, 5.116, 10.083], [2.725, 6.614, 15.29], [2.68, 0.043, 7.729], [1.785, 3.06, 8.027], [7.221, 2.867, 6.412], [3.949, 8.166, 11.18], [8.871, 8.821, 11.272], [1.906, 1.447, 7.96], [6.363, 8.791, 11.714], [5.404, 7.512, 11.74], [5.672, 4.278, 9.116], [8.153, 2.763, 16.292], [5.887, 6.297, 10.795], [3.459, 10.0, 9.075], [0.119, 2.223, 11.442], [0.466, 3.497, 7.102], [2.461, 7.602, 9.054], [8.838, 3.925, 15.381], [6.526, 1.433, 6.011], [2.889, 8.252, 15.733], [8.234, 2.994, 7.765], [7.526, 9.645, 11.046], [9.153, 5.465, 7.035], [5.612, 7.367, 16.693], [7.841, 0.786, 13.321], [6.089, 9.77, 7.245], [7.608, 0.607, 11.73], [5.425, 2.713, 14.094], [8.081, 5.749, 9.353], [10.458, 8.951, 11.324], [10.408, 3.475, 15.613], [5.876, 3.805, 6.625], [1.745, 8.866, 16.715], [0.407, 7.551, 11.961], [0.668, 6.34, 16.729], [1.0, 3.537, 11.081], [10.291, 7.312, 8.348], [7.688, 7.738, 7.823], [4.943, 3.433, 7.936], [7.778, 9.876, 14.071], [8.811, 6.591, 8.156], [9.366, 3.856, 6.882], [3.839, 0.305, 6.581], [2.434, 6.069, 12.426], [5.399, 0.698, 6.977], [2.317, 3.43, 12.038], [8.494, 5.389, 15.956], [5.874, 4.169, 13.585], [0.378, 5.707, 13.979], [0.837, 6.074, 12.44], [7.318, 4.66, 12.934], [5.242, 8.067, 9.035], [7.293, 4.246, 11.356], [8.438, 3.85, 13.803], [3.756, 8.474, 9.606], [8.5, 3.417, 5.493], [6.584, 8.789, 8.412], [4.104, 2.132, 13.387], [5.041, 7.066, 13.224], [1.533, 9.385, 7.432], [3.312, 3.668, 7.726], [7.314, 9.8, 9.461], [6.668, 1.712, 13.935], [0.505, 9.265, 9.825], [5.182, 1.82, 8.168], [0.199, 1.208, 12.707], [9.342, 1.353, 13.58], [2.602, 2.737, 13.462], [1.046, 8.33, 8.611], [0.411, 10.189, 12.245], [8.596, 9.811, 22.778], [5.098, 0.746, 24.306], [6.101, 7.546, 18.269], [1.834, 0.342, 18.646], [1.605, 9.54, 20.641], [5.053, 5.661, 18.846], [8.277, 6.95, 20.319], [5.103, 7.031, 20.451], [10.318, 2.873, 20.084], [10.343, 5.679, 22.497], [1.591, 4.56, 22.782], [3.346, 0.423, 22.494], [3.344, 5.67, 22.488], [8.494, 1.8, 20.119], [10.346, 0.428, 22.486], [7.02, 4.737, 18.839], [1.362, 5.674, 18.739], [6.846, 7.146, 23.879], [1.594, 0.745, 24.307], [1.921, 4.348, 17.18], [3.21, 2.924, 16.81], [1.591, 3.187, 24.257], [3.957, 3.949, 18.46], [10.124, 6.943, 18.72], [5.09, 3.188, 24.261], [10.322, 8.202, 16.962], [3.343, 3.144, 22.3], [9.446, 0.19, 16.461], [6.822, 3.028, 20.147], [8.593, 5.999, 24.313], [3.489, 9.662, 18.846], [1.703, 4.277, 20.407], [1.505, 7.011, 20.395], [1.758, 1.462, 16.803], [10.344, 8.402, 22.3], [6.844, 8.4, 22.296], [6.727, 8.338, 20.101], [10.345, 7.149, 23.885], [5.095, 5.997, 24.302], [3.222, 6.615, 18.694], [10.346, 3.152, 22.299], [8.615, 4.274, 20.7], [3.346, 7.144, 23.875], [3.345, 8.396, 22.292], [10.346, 1.895, 23.88], [6.846, 0.427, 22.489], [6.846, 1.893, 23.884], [3.411, 2.957, 20.162], [8.705, 9.535, 20.529], [8.596, 0.745, 24.306], [1.595, 9.81, 22.778], [3.345, 1.893, 23.885], [10.418, 8.287, 20.267], [5.089, 4.293, 20.633], [8.594, 8.44, 24.252], [3.315, 8.098, 20.197], [5.094, 8.438, 24.25], [8.597, 3.187, 24.254], [5.094, 4.556, 22.782], [6.846, 5.675, 22.49], [8.595, 4.562, 22.784], [2.833, 8.858, 14.239], [8.437, 8.819, 17.677], [4.359, 8.36, 16.412], [1.597, 8.439, 24.251], [5.096, 9.81, 22.778], [3.618, 1.559, 18.449], [8.741, 10.642, 18.673], [1.597, 5.998, 24.308], [1.646, 1.751, 20.099], [6.84, 3.148, 22.303], [10.62, 9.591, 18.655], [5.073, 1.699, 20.604], [2.618, 3.668, 14.822], [1.448, 1.612, 13.669], [5.058, 0.418, 19.281], [5.038, 9.545, 20.7], [6.721, 10.143, 19.07], [9.365, 8.092, 15.259], [10.136, 4.416, 18.793], [6.268, 2.046, 18.461], [5.087, 2.682, 15.744], [7.867, 9.539, 15.864], [6.576, 2.005, 16.67], [8.624, 5.52, 19.266], [10.239, 1.659, 18.391], [7.648, 6.221, 13.168], [6.809, 7.811, 15.682], [8.155, 6.776, 14.802], [6.675, 0.202, 16.468], [1.394, 5.26, 15.468], [3.274, 7.298, 13.392], [10.408, 1.802, 16.463], [5.229, 5.809, 16.789]]}, "run_times": ["melt and quench of 2 cells with the learned potential PET-MAD, 64 runs (166 atoms): 3,446 to 5,649 s each on 4 vCPUs (AMD EPYC).", "r²SCAN relaxation, 128 runs (166 atoms): 92 to 744 s each on 16 vCPUs (AMD EPYC, Intel Xeon).", "HSE06 single point, 4 runs (166 atoms): 446 to 1,304 s each on 16 vCPUs (AMD EPYC, Intel Xeon)."]}